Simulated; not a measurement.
{"formula": "BaGa2Se2S2", "space_group": "Cccm", "property": "refractive index and optical absorption", "method": {"name": "r²SCAN+rVV10 by independent particles, moved to HSE06's gap, without excitons, local fields, phonons or spin–orbit coupling", "program": "dft", "known_error": "In our tests on 54 crystals with direct gaps over 1.2 eV, it missed the refractive index measured below the gap by 3% on average, while Abbe numbers were about a quarter too high, and absorption near the edge was often only half the measured."}, "notes": ["The onsets share the error of HSE06's gap. In our tests on 150 semiconductors to which it gave 1 to 4 eV, HSE06 missed the measured gap by 0.3 eV on average, and was up to about 1 eV too narrow in ionic ones.", "Coordinates of k are in the reciprocal axes of the conventional cell.", "The remaining notes are on the crystal's structure and ground state.", "The gap in r²SCAN+rVV10 is typically 20 to 30% too narrow, by our tests."], "values": {"refractive_index_at_long_wavelengths": 2.26, "electronic_permittivity": 5.12, "refractive_index_at_589_nm": 2.36, "refractive_index_at_589_nm_by_polarisation": {"along a": 2.46, "along b": 2.36, "along c": 2.26}, "birefringence_at_long_wavelengths": 0.177, "birefringence_at_589_nm": 0.208, "abbe_number": 18, "onset_of_direct_absorption_at_1_per_μm_eV": 4.13, "onset_above_band_gap_eV": 0.97, "onset_of_direct_absorption_at_10_per_μm_eV": 4.28, "direct_absorption_at_589_nm_per_μm": 0, "efficiency_of_an_ideal_solar_cell_0.5_μm_thick_by_direct_absorption_percent": 0.0}, "structure": {"cell": {"a": 6.145, "b": 11.006, "c": 11.214}, "sites": [["Ba", "4a", 0, 0, 0.25], ["Ga", "8l", 0.0077, 0.2567, 0], ["Se", "8l", 0.2431, 0.9156, 0], ["S", "8k", 0.25, 0.25, 0.1556]], "relaxed_in": "r²SCAN+rVV10", "starting_structure": "a calculated one, made by putting other elements into a structure from the Materials Project or the Crystallography Open Database and relaxing it with the learned potential PET-OMat"}, "ground_state": {"method": "r²SCAN+rVV10", "program": "dft", "energy_above_hull_meV_per_atom": 11, "magnetic_order": "none"}, "notes_on_the_results": {"notes": ["Every transition is moved up by 0.70 eV, which makes the least direct gap 3.55 eV, as in HSE06. The band gap in HSE06 is 3.16 eV, and without phonons nothing is absorbed between the two.", "The transition across r²SCAN+rVV10's least direct gap, at the zone-boundary point k = (0, 1, 0), is forbidden or nearly so: its Kane energy 2|p|²/m is under 0.01 eV. The first transition at that point whose mean Kane energy is 1 eV or more lies 1.17 eV higher.", "Direct absorption that is under 1 per μm, but can still matter in a thick piece, begins at the least direct gap of 3.55 eV.", "Some polarisation reaches 1 per μm at 4.10 eV, and at 4.29 eV all of them do, a spread of 0.19 eV. By axis, it is first reached at 4.23 eV along a, 4.10 eV along b and 4.29 eV along c.", "Up to 11 eV, the mean ε₂, smoothed, has a peak of 10 at 6.8 eV.", "Sunlight (AM1.5G) offers 1.2 mA/cm² above the band gap of 3.16 eV, of which a film 500 nm thick on a mirror, with no reflection at its front, absorbs 0.0 by direct transitions. With only the radiative loss of a perfect absorber with that gap, a film's efficiency would be 0.0%. With so indirect a gap a real film also absorbs with a phonon's help, as silicon does, and could be far more efficient."]}, "run_times": {"this_property": ["HSE06 single point with band energies (14 atoms, 24 k-points, bands at 2 k-points): 23 s on 16 vCPUs (AMD EPYC).", "r²SCAN+rVV10 single point with independent-particle optics, 2 runs (14 atoms, 48 k-points): 36 s (1 k-point for the optics, 40 empty bands) and 8.4 min (78 empty bands) on 4 vCPUs (AMD EPYC).", "Together these used 42 vCPU-minutes."]}}